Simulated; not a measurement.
{"formula": "Sr2RhSi3", "space_group": "Fmmm", "property": "plasma frequency and Fermi velocity", "method": {"name": "r²SCAN", "program": "The DFT code and BoltzTraP2 26.3.1", "known_error": "In our tests on 28 metals, its plasma frequencies missed the measured ones by 13% in the median and were mostly too high, most of all in the magnets Fe and FeSn, at 1.7 and 2.6 times the measured."}, "notes": ["BoltzTraP2 interpolated the bands from 911 irreducible k-points. The sums over the Fermi surface are at 300 K, without spin–orbit coupling. The plasma frequency is Drude's, unscreened. All electrons are taken to have one mean free path λ, which isn't calculated. Correlations that make electrons heavier are left out."], "values": {"plasma_frequency_eV": 3.49, "rms_fermi_velocity_1e5_m_per_s": 4.82, "resistivity_times_mean_free_path_1e-16_ohm_m2": 22.1, "lowest_plasma_frequency_eV": 0.94, "highest_plasma_frequency_eV": 4.24, "resistivity_times_mean_free_path_along_best_axis_1e-16_ohm_m2": 15.3, "resistivity_times_mean_free_path_along_worst_axis_1e-16_ohm_m2": 183}, "structure": {"cell": {"a": 8.242, "b": 9.419, "c": 14.272}, "sites": [["Sr", "8f", 0.25, 0.25, 0.25], ["Sr", "8h", 0, 0.2466, 0], ["Rh", "8i", 0, 0, 0.1665], ["Si", "8i", 0, 0, 0.3299], ["Si", "16n", 0.2454, 0, 0.0851]], "relaxed_in": "r²SCAN", "starting_structure": "a calculated one from the Alexandria database"}, "ground_state": {"method": "r²SCAN", "program": "dft", "energy_above_hull_meV_per_atom": 55, "magnetic_order": "none"}, "notes_on_the_results": {"notes": ["The plasma frequency is 4.24 eV along a, 4.21 along c and 0.94 along b, with a root mean square of 3.49. On their own k-mesh, these sums have 0.46 states per eV and atom at the Fermi level.", "The resistivity times λ is 15.3 × 10⁻¹⁶ Ω m² along c, 15.5 along a and 183 along b, with a harmonic mean of 22.1."]}, "run_times": {"this_property": ["r²SCAN single point with band energies, 7 runs (12 atoms, 189 k-points): from 9 s (bands at 58 k-points) to 29 s (bands at 320 k-points) on 16 vCPUs (AMD EPYC), summing to 2.4 min.", "BoltzTraP2, band interpolation and Boltzmann transport, 4 runs (12 atoms, 6 bands): from 4 s (136 irreducible k-points) to 10 s (911 irreducible k-points) on 4 vCPUs (AMD EPYC), summing to 26 s.", "Together these used 40 vCPU-minutes."]}}